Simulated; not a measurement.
{"material": "amorphous SiO₂/largely crystalline HfO₂ with an oxide layer of 75% Ta and 25% Ga", "family": "dipole layers between amorphous silica and largely crystalline hafnia", "design": {"dopant": "Ga", "codopant": "Ta", "share": 75}, "added_cations_1e14_per_cm2": {"Ga": 1.81, "Ta": 5.44}, "method": "Learned potentials made this structure. NEP89 quenched the two films, and PET-MAD relaxed them, and then, with every mass set to 25 u, melted the middle of the stack at 5000 K, held it at 3200 K for 4.5 ps, cooled it to 1400 K in 9 ps and then to 100 K, and relaxed it. r²SCAN at 500 eV (PAW, Γ point, dipole correction) then relaxed it for up to 12 steps, towards 0.12 eV/Å. Atoms tagged 0 stayed where the potentials put them, and those tagged 2 moved as one body. The undoped stacks' and crystalline oxides' values were calculated beforehand in the DFT code, with the same PAW files. A threshold shift is the vacuum step of a blank, which is the same stack with a layer of HfO₂, less this stack's.", "check_against_measurements": "This method missed its check: for six elements, differences between mean shifts were 0.32 V off, where 0.25 was allowed and predicting no change gives 0.44. That supports a large change's direction, and not its size. The other quantities are unchecked. No measured shift was compared for Ga.", "limits": "There is no silicon channel, gate metal or fixed charge, and the layer was put at the interface by hand. The potentials have no explicit long-range electrostatics. PET-MAD's energies favour large dipoles more than r²SCAN's do, so it probably exaggerates differences between layers. The slab's free faces can set its gap. The melt's height is fixed by an assumed volume for each oxide, which the added thickness mostly repeats.", "note": "This is one small glass. Its step scatters from glass to glass by 0.6 to 1.2 V, depending on the layer, so only the mean of many is a prediction. A state's shares are as the DFT code divides it among the atoms, and another division would give other shares.", "zero_of_the_shifts": "The blank only adds HfO₂ to HfO₂, which should shift nothing, yet its vacuum step lies 0.26 ± 0.05 V from that of the stack with no layer, for an unknown cause. So the zero of these shifts is unsure by about that much, and those from the blank were mostly more negative than the measured ones. This layer's mean shift is negative from the blank and positive from the stack with no layer, so the calculation doesn't show which way it moves a threshold.", "threshold_shift_of_all_cells_V": {"mean": -0.124, "standard_error": 0.075, "cells": 127, "mean_from_the_stack_with_no_layer": 0.145}, "r2SCAN": {"vacuum_step_hafnia_less_silica_eV": -1.308, "slab_gap_eV": 3.588, "highest_filled_state_shares": {"O": 0.94, "Si": 0.0, "Hf": 0.06, "Ta": 0.0, "Ga": 0.0}, "lowest_empty_state_shares": {"O": 0.35, "Si": 0.0, "Hf": 0.06, "Ta": 0.58, "Ga": 0.0}, "threshold_shift_V": 0.534, "largest_force_left_eV_per_angstrom": 0.045, "dopants": {"Ga": {"effective_coordination_number": 4.35, "oxygen_bond_angstrom": 1.864, "share_of_its_oxygens_on_Si": 0.22, "share_of_its_oxygens_on_Hf": 0.56}, "Ta": {"effective_coordination_number": 5.17, "oxygen_bond_angstrom": 1.955, "share_of_its_oxygens_on_Si": 0.17, "share_of_its_oxygens_on_Hf": 0.48}}, "Si_O_Si_bridges": 44, "oxygens_on_one_Si": 8, "O_O_bonds": 0}, "structure_from_the_learned_potentials": {"cell_angstrom": [10.5, 10.5, 30.0], "elements": "O O O O O O Si O O O O Si O Si O O O O O O Si Si O O O Si O O Si Si O O Si O O O Si Si O O O Si O Si O Si O O O O O Si Si Si O O Si Si O Si O Si O Si O O O Si O O O Si O O O Hf O O O Hf Hf Hf O O O Hf Hf O O O O O O O O O O O Hf O O Hf O Hf O Hf O O Hf Hf O O Hf O O Hf Hf Hf O O O O O Hf Hf Hf O O O O O O Hf O O O Hf Hf O O Hf Hf O O O O Ta O Ga O Ta O Ta O Ga O O O O O O Ta O Ta O O Ta O O O", "tags": "10001101011011010100010001101011110100110100101110011000110110110010001012112222121121221212222111111221211221212112211222212111121221121112221211111111111111111111111111", "positions_angstrom": [[10.118, 5.049, 12.958], [0.661, 9.747, 8.429], [6.392, 0.08, 6.164], [7.056, 6.276, 8.054], [9.246, 0.819, 12.012], [6.467, 4.633, 9.955], [3.548, 4.322, 8.676], [2.107, 3.256, 18.407], [1.014, 5.761, 5.806], [2.073, 8.683, 10.488], [3.625, 8.389, 17.666], [2.032, 4.522, 6.105], [5.419, 6.559, 11.642], [6.544, 9.527, 10.159], [0.21, 8.219, 6.311], [8.794, 2.135, 9.726], [8.786, 9.761, 7.154], [3.896, 5.212, 10.0], [6.623, 9.384, 8.578], [3.448, 2.837, 9.323], [7.683, 5.137, 8.985], [5.944, 8.069, 11.841], [4.848, 4.446, 7.706], [6.923, 8.059, 6.228], [3.56, 4.6, 5.453], [10.264, 6.12, 9.772], [5.238, 4.092, 12.216], [0.083, 6.417, 8.217], [1.67, 10.047, 9.709], [8.781, 2.547, 8.178], [7.35, 8.352, 10.981], [2.223, 4.351, 12.789], [0.986, 8.014, 11.485], [0.303, 9.096, 12.429], [0.452, 0.403, 6.051], [0.733, 0.593, 13.761], [10.4, 6.648, 6.607], [6.131, 1.59, 6.731], [0.782, 5.098, 10.563], [9.216, 5.664, 15.366], [1.228, 3.154, 5.656], [1.03, 5.271, 12.183], [7.602, 1.926, 7.291], [0.953, 1.858, 6.617], [10.308, 7.529, 10.516], [5.069, 4.354, 6.1], [8.768, 5.627, 10.046], [5.11, 9.135, 10.866], [7.423, 2.661, 11.893], [2.431, 1.623, 7.226], [10.278, 2.245, 7.671], [0.219, 0.204, 12.256], [8.145, 1.511, 11.064], [3.51, 1.493, 8.419], [5.62, 2.829, 5.779], [5.017, 1.381, 7.885], [8.982, 4.806, 16.707], [6.561, 3.437, 12.984], [8.871, 6.285, 6.121], [5.252, 5.133, 10.92], [1.021, 0.532, 10.858], [7.275, 6.494, 6.462], [7.568, 4.518, 13.629], [8.802, 5.575, 13.786], [2.263, 4.556, 7.717], [8.531, 4.134, 8.046], [7.012, 0.498, 10.57], [10.399, 9.663, 6.983], [6.222, 5.468, 5.707], [3.064, 0.186, 9.228], [8.338, 7.034, 13.391], [7.186, 9.444, 7.043], [8.945, 5.921, 17.96], [3.986, 10.27, 24.535], [2.219, 5.457, 15.487], [9.35, 2.458, 20.407], [9.222, 2.624, 22.533], [7.482, 7.83, 24.489], [7.488, 10.273, 24.537], [5.733, 3.871, 24.117], [5.827, 4.305, 20.634], [7.484, 1.213, 23.012], [9.679, 1.207, 16.046], [0.487, 6.141, 20.84], [3.983, 2.577, 24.484], [9.12, 5.73, 20.073], [3.988, 6.457, 23.011], [9.235, 0.093, 22.723], [10.486, 4.034, 19.702], [3.982, 5.02, 24.543], [1.843, 6.229, 18.22], [2.228, 2.617, 22.532], [0.488, 5.017, 24.547], [9.23, 7.871, 22.532], [5.737, 0.094, 22.72], [3.943, 7.648, 15.295], [4.306, 6.264, 20.898], [7.962, 3.99, 20.442], [3.765, 2.231, 19.174], [4.86, 2.997, 17.162], [0.397, 1.289, 20.967], [5.737, 9.122, 24.109], [5.731, 2.621, 22.529], [2.308, 10.035, 20.612], [7.483, 5.022, 24.547], [9.01, 9.529, 20.617], [5.967, 2.376, 14.075], [0.478, 2.575, 24.488], [9.232, 3.872, 24.122], [5.583, 7.688, 20.392], [5.736, 5.342, 22.727], [3.796, 1.111, 20.884], [7.485, 6.46, 23.017], [2.222, 0.574, 18.854], [8.909, 7.805, 19.552], [2.238, 9.119, 24.11], [0.489, 6.454, 23.015], [6.006, 0.28, 19.913], [5.975, 5.005, 18.81], [2.244, 7.866, 22.525], [7.477, 2.579, 24.49], [3.992, 7.828, 24.483], [9.236, 5.345, 22.735], [1.871, 4.938, 19.753], [3.984, 1.208, 23.01], [0.585, 2.224, 17.5], [3.695, 3.96, 20.249], [6.892, 1.173, 16.439], [7.698, 10.076, 18.704], [0.493, 7.825, 24.481], [0.504, 9.248, 20.506], [2.236, 5.339, 22.724], [9.236, 9.124, 24.115], [6.965, 9.182, 20.85], [5.768, 2.379, 19.792], [0.486, 10.266, 24.54], [3.063, 10.225, 17.161], [8.13, 7.994, 17.693], [6.133, 7.994, 18.421], [2.233, 0.091, 22.721], [0.484, 1.207, 23.014], [2.234, 3.871, 24.117], [4.195, 9.174, 20.368], [5.737, 7.87, 22.525], [4.337, 0.142, 15.669], [7.841, 1.04, 20.848], [3.293, 4.324, 14.412], [6.895, 8.798, 15.986], [8.416, 0.566, 17.301], [9.518, 1.57, 18.567], [5.316, 7.808, 16.557], [7.546, 4.031, 16.698], [2.492, 7.026, 16.602], [9.456, 9.31, 16.985], [7.64, 8.503, 14.207], [1.551, 0.811, 16.379], [4.72, 0.506, 18.274], [10.24, 3.827, 16.826], [7.222, 6.301, 20.906], [1.494, 8.665, 16.136], [6.721, 6.457, 16.458], [5.317, 1.727, 15.734], [4.305, 6.101, 17.192], [5.766, 4.78, 16.965], [1.565, 6.805, 12.382], [9.127, 9.538, 14.417], [0.072, 10.174, 15.364], [4.993, 4.783, 15.03], [3.32, 2.648, 15.021], [6.052, 8.595, 13.349]]}, "structure_after_r2SCAN": {"cell_angstrom": [10.5, 10.5, 30.0], "elements": "O O O O O O Si O O O O Si O Si O O O O O O Si Si O O O Si O O Si Si O O Si O O O Si Si O O O Si O Si O Si O O O O O Si Si Si O O Si Si O Si O Si O Si O O O Si O O O Si O O O Hf O O O Hf Hf Hf O O O Hf Hf O O O O O O O O O O O Hf O O Hf O Hf O Hf O O Hf Hf O O Hf O O Hf Hf Hf O O O O O Hf Hf Hf O O O O O O Hf O O O Hf Hf O O Hf Hf O O O O Ta O Ga O Ta O Ta O Ga O O O O O O Ta O Ta O O Ta O O O", "tags": "10001101011011010100010001101011110100110100101110011000110110110010001012112222121121221212222111111221211221212112211222212111121221121112221211111111111111111111111111", "positions_angstrom": [[10.077, 5.159, 12.921], [0.661, 9.747, 8.429], [6.392, 0.08, 6.164], [7.056, 6.276, 8.054], [9.077, 0.556, 11.766], [6.484, 4.559, 9.918], [3.548, 4.322, 8.676], [1.802, 3.731, 18.295], [1.014, 5.761, 5.806], [2.085, 8.696, 10.467], [3.344, 8.779, 17.428], [2.032, 4.522, 6.105], [5.532, 6.545, 11.537], [6.429, 9.617, 10.135], [0.21, 8.219, 6.311], [8.704, 2.162, 9.734], [8.786, 9.761, 7.154], [3.908, 5.219, 9.989], [6.623, 9.384, 8.578], [3.448, 2.837, 9.323], [7.683, 5.137, 8.985], [5.908, 8.083, 11.784], [4.848, 4.446, 7.706], [6.923, 8.059, 6.228], [3.56, 4.6, 5.453], [10.246, 6.167, 9.772], [5.264, 4.078, 12.156], [0.083, 6.417, 8.217], [1.666, 10.052, 9.687], [8.781, 2.547, 8.178], [7.315, 8.555, 11.022], [2.159, 4.351, 12.753], [1.025, 8.046, 11.494], [0.417, 9.153, 12.467], [0.452, 0.403, 6.051], [0.528, 0.849, 13.565], [10.4, 6.648, 6.607], [6.131, 1.59, 6.731], [0.754, 5.122, 10.538], [9.114, 5.991, 15.241], [1.228, 3.154, 5.656], [0.997, 5.308, 12.15], [7.602, 1.926, 7.291], [0.953, 1.858, 6.617], [10.317, 7.561, 10.553], [5.069, 4.354, 6.1], [8.74, 5.697, 10.04], [5.021, 9.087, 10.793], [7.466, 2.581, 12.064], [2.431, 1.623, 7.226], [10.278, 2.245, 7.671], [0.11, 0.215, 12.131], [8.004, 1.494, 11.025], [3.51, 1.493, 8.419], [5.62, 2.829, 5.779], [5.017, 1.381, 7.885], [8.836, 5.186, 16.603], [6.552, 3.497, 13.012], [8.871, 6.285, 6.121], [5.285, 5.109, 10.873], [0.963, 0.551, 10.777], [7.275, 6.494, 6.462], [7.538, 4.65, 13.562], [8.742, 5.748, 13.667], [2.263, 4.556, 7.717], [8.531, 4.134, 8.046], [6.738, 0.65, 10.499], [10.399, 9.663, 6.983], [6.222, 5.468, 5.707], [3.064, 0.186, 9.228], [8.276, 7.182, 13.186], [7.186, 9.444, 7.043], [8.754, 6.35, 17.803], [3.626, 10.827, 24.31], [2.074, 5.677, 15.386], [9.093, 2.956, 20.169], [8.862, 3.18, 22.308], [7.122, 8.387, 24.264], [7.128, 10.83, 24.313], [5.373, 4.428, 23.892], [5.594, 4.768, 20.438], [7.125, 1.77, 22.788], [9.55, 1.502, 15.849], [0.185, 6.717, 20.65], [3.624, 3.134, 24.26], [8.831, 6.216, 19.929], [3.628, 7.014, 22.787], [8.875, 0.65, 22.499], [10.209, 4.57, 19.63], [3.623, 5.577, 24.318], [1.646, 6.64, 18.04], [1.868, 3.174, 22.307], [0.128, 5.574, 24.322], [8.87, 8.428, 22.307], [5.377, 0.651, 22.495], [3.68, 8.028, 15.035], [3.806, 6.938, 20.671], [7.668, 4.464, 20.225], [3.478, 2.777, 19.008], [4.729, 3.505, 17.072], [0.136, 1.83, 20.768], [5.378, 9.679, 23.885], [5.371, 3.178, 22.304], [1.959, 10.593, 20.403], [7.123, 5.579, 24.322], [8.674, 9.959, 20.439], [5.881, 2.598, 14.205], [0.118, 3.132, 24.263], [8.872, 4.429, 23.897], [5.204, 8.215, 20.13], [5.377, 5.898, 22.503], [3.348, 1.693, 20.684], [7.125, 7.017, 22.792], [1.908, 1.064, 18.592], [8.573, 8.234, 19.398], [1.879, 9.676, 23.885], [0.129, 7.011, 22.79], [5.84, 0.768, 19.588], [5.699, 5.552, 18.644], [1.884, 8.423, 22.3], [7.118, 3.136, 24.265], [3.632, 8.385, 24.258], [8.877, 5.902, 22.51], [1.625, 5.473, 19.642], [3.625, 1.765, 22.785], [0.459, 2.521, 17.291], [3.473, 4.512, 20.064], [6.79, 1.629, 16.568], [7.53, 10.492, 18.547], [0.134, 8.382, 24.257], [0.162, 9.798, 20.275], [1.877, 5.896, 22.5], [8.876, 9.681, 23.89], [6.597, 9.696, 20.643], [5.491, 2.843, 19.634], [0.126, 10.823, 24.316], [2.866, 10.62, 17.0], [7.867, 8.373, 17.488], [5.834, 8.54, 18.148], [1.873, 0.648, 22.496], [0.124, 1.764, 22.79], [1.874, 4.428, 23.893], [3.913, 9.799, 20.037], [5.378, 8.427, 22.3], [4.41, 0.207, 15.66], [7.552, 1.535, 20.605], [3.15, 4.48, 14.404], [6.81, 9.241, 15.767], [8.366, 0.893, 17.152], [9.384, 1.972, 18.395], [5.086, 8.369, 16.227], [7.364, 4.492, 16.608], [2.297, 7.355, 16.379], [9.287, 9.652, 16.857], [7.571, 8.625, 14.059], [1.412, 1.112, 16.096], [4.429, 1.134, 17.955], [10.039, 4.15, 16.75], [6.853, 6.792, 20.702], [1.22, 8.924, 15.857], [6.516, 6.958, 16.237], [5.175, 1.979, 15.862], [4.138, 6.595, 16.927], [5.596, 5.259, 16.793], [1.601, 6.816, 12.36], [9.018, 9.7, 14.233], [-0.078, 10.416, 15.173], [4.823, 5.112, 14.854], [3.241, 2.825, 15.131], [5.914, 8.562, 13.317]]}, "run_times": ["melt and quench of 2 cells with the learned potential PET-MAD, 64 runs (170 atoms): 2,412 to 5,219 s each on 4 vCPUs (AMD EPYC, Intel Xeon).", "r²SCAN relaxation, 128 runs (170 atoms): 120 to 754 s each on 16 vCPUs (AMD EPYC, Intel Xeon).", "HSE06 single point, 4 runs (170 atoms): 473 to 785 s each on 16 vCPUs (AMD EPYC, Intel Xeon)."]}